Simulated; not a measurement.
{"series": "On fluorinated α-Al₂O₃(0001), with 10.2 F per nm², one Al atom takes one dmae after another", "what_changes": "their number", "about": "These values are gathered from the members' own records, and the series may have further members that aren't given here. A pair of members is compared in the methods that have both. The methods disagree on it if two put it in opposite orders, each by more than any stated margin, and it's otherwise too close to tell if one is within that margin. Signs are counted likewise. A percentage is null where the mean size is within the margin. Agreement between methods doesn't show that they're right.", "quantities": [{"quantity": "the energy to take up the last ligand from its acid, in eV", "methods_and_checks": ["A model of a step in thermal atomic layer etching. Materials and reagents are varied systematically, so this pair needn't be a known or workable etch. Each value is the energy of its equation's right side less the left, so a large positive one is a very unfavourable step. What isn't in square brackets is a gas. Each gas is the one written molecule, though some would condense or form dimers, as those of Al and Ga do strongly. Plane-wave PAW DFT, with no zero-point terms. Learned potentials proposed the structures, r²SCAN+rVV10 converged them, and any other method is a single point on those. RPBE has no dispersion term, so can put a state that dispersion binds, as it does a large adsorbed molecule, far too high. This sort missed our check against the temperatures at which chlorosilanes and TiCl₄ begin to etch fluoride powders, which tests only an order. Over 17 cases, the energy of an atom's whole removal from one flat face in r²SCAN+rVV10 put 28 of 38 like pairs (74%) in the measured order, where the mark was 75% and chance gives 50%. Those cases rest on seven slabs, and no other ligand or sort of surface was tested. With two or more ligands on the atom, one search alone can miss a far lower form. "], "members": [{"member": "1", "note": "[surface] + Hdmae → [Al with 1 dmae] + HF. It starts from a rebuilt surface, 0.97 eV below the prepared one in r²SCAN+rVV10, in which the Al atom has moved 5.5 Å and has 3 F and 3 O as neighbours. dmae is 2-dimethylaminoethoxide. Its own record lists a doubt.", "r²SCAN+rVV10": -2.04, "HSE06-D3(BJ)": -2.14, "rev-vdW-DF2": -1.94, "RPBE": -1.05, "ωB97M-V": -2.14}, {"member": "2", "note": "[Al with 1 dmae] + Hdmae → [Al with 2 dmae] + HF. It starts from a rebuilt surface, 0.97 eV below the prepared one in r²SCAN+rVV10, in which the Al atom has moved 5.5 Å and has 3 F and 3 O as neighbours. dmae is 2-dimethylaminoethoxide. Its own record lists a doubt.", "r²SCAN+rVV10": -0.68, "HSE06-D3(BJ)": -0.72, "rev-vdW-DF2": -0.49, "RPBE": 1.01, "ωB97M-V": -0.85}, {"member": "3", "note": "[Al with 2 dmae] + Hdmae → [Al with 3 dmae] + HF. It starts from a rebuilt surface, 0.97 eV below the prepared one in r²SCAN+rVV10, in which the Al atom has moved 5.5 Å and has 3 F and 3 O as neighbours. With 3 dmae, 1 of the surface's own F has gone to a new site, and that state's energy includes this, on which the methods can differ much. dmae is 2-dimethylaminoethoxide. Its own record lists a doubt.", "r²SCAN+rVV10": -0.03, "HSE06-D3(BJ)": -0.03, "rev-vdW-DF2": 0.12, "RPBE": 1.58, "ωB97M-V": -0.19}], "agreement": {"margin": 0.03, "all methods but RPBE": {"on_each_member's_sign": {"agree": 2, "disagree": 1}, "on_each_pair's_order": {"agree": 3, "disagree": 0}}, "all methods": {"on_each_member's_sign": {"agree": 1, "disagree": 2}, "on_each_pair's_order": {"agree": 3, "disagree": 0}}, "HSE06-D3(BJ) against r²SCAN+rVV10": {"on_each_member's_sign": {"agree": 2, "disagree": 0, "too_close_to_tell": 1}, "on_each_pair's_order": {"agree": 3, "disagree": 0}, "mean_difference": -0.0467, "mean_absolute_difference_as_percent_of_the_mean_size": 5.1, "mean_absolute_difference_in_changes_between_members_as_percent_of_their_mean_size": 5.0}, "rev-vdW-DF2 against r²SCAN+rVV10": {"on_each_member's_sign": {"agree": 2, "disagree": 0, "too_close_to_tell": 1}, "on_each_pair's_order": {"agree": 3, "disagree": 0}, "mean_difference": 0.147, "mean_absolute_difference_as_percent_of_the_mean_size": 16.0, "mean_absolute_difference_in_changes_between_members_as_percent_of_their_mean_size": 4.5}, "ωB97M-V against r²SCAN+rVV10": {"on_each_member's_sign": {"agree": 2, "disagree": 0, "too_close_to_tell": 1}, "on_each_pair's_order": {"agree": 3, "disagree": 0}, "mean_difference": -0.143, "mean_absolute_difference_as_percent_of_the_mean_size": 15.6, "mean_absolute_difference_in_changes_between_members_as_percent_of_their_mean_size": 3.5}, "RPBE against r²SCAN+rVV10": {"on_each_member's_sign": {"agree": 1, "disagree": 1, "too_close_to_tell": 1}, "on_each_pair's_order": {"agree": 3, "disagree": 0}, "mean_difference": 1.43, "mean_absolute_difference_as_percent_of_the_mean_size": 156.0, "mean_absolute_difference_in_changes_between_members_as_percent_of_their_mean_size": 34.8}}}, {"quantity": "the energy for the atom to leave with its ligands, in eV", "methods_and_checks": ["A model of a step in thermal atomic layer etching. Materials and reagents are varied systematically, so this pair needn't be a known or workable etch. Each value is the energy of its equation's right side less the left, so a large positive one is a very unfavourable step. What isn't in square brackets is a gas. Each gas is the one written molecule, though some would condense or form dimers, as those of Al and Ga do strongly. Plane-wave PAW DFT, with no zero-point terms. Learned potentials proposed the structures, r²SCAN+rVV10 converged them, and any other method is a single point on those. RPBE has no dispersion term, so can put a state that dispersion binds, as it does a large adsorbed molecule, far too high. This sort missed our check against the temperatures at which chlorosilanes and TiCl₄ begin to etch fluoride powders, which tests only an order. Over 17 cases, the energy of an atom's whole removal from one flat face in r²SCAN+rVV10 put 28 of 38 like pairs (74%) in the measured order, where the mark was 75% and chance gives 50%. Those cases rest on seven slabs, and no other ligand or sort of surface was tested. With two or more ligands on the atom, one search alone can miss a far lower form. "], "members": [{"member": "1", "note": "[Al with 1 dmae] → [vacancy] + AlF₂(dmae). It starts from a rebuilt surface, 0.97 eV below the prepared one in r²SCAN+rVV10, in which the Al atom has moved 5.5 Å and has 3 F and 3 O as neighbours. Its own record lists a doubt.", "r²SCAN+rVV10": 5.59, "HSE06-D3(BJ)": 5.55, "rev-vdW-DF2": 5.05, "RPBE": 3.4, "ωB97M-V": 5.55}, {"member": "2", "note": "[Al with 2 dmae] → [vacancy] + AlF(dmae)₂. It starts from a rebuilt surface, 0.97 eV below the prepared one in r²SCAN+rVV10, in which the Al atom has moved 5.5 Å and has 3 F and 3 O as neighbours. Its own record lists a doubt.", "r²SCAN+rVV10": 6.09, "HSE06-D3(BJ)": 6.16, "rev-vdW-DF2": 5.45, "RPBE": 2.75, "ωB97M-V": 6.2}, {"member": "3", "note": "[Al with 3 dmae] → [vacancy] + Al(dmae)₃. It starts from a rebuilt surface, 0.97 eV below the prepared one in r²SCAN+rVV10, in which the Al atom has moved 5.5 Å and has 3 F and 3 O as neighbours. With 3 dmae, 1 of the surface's own F has gone to a new site, and that state's energy includes this, on which the methods can differ much. Its own record lists a doubt.", "r²SCAN+rVV10": 6.97, "HSE06-D3(BJ)": 6.98, "rev-vdW-DF2": 6.12, "RPBE": 2.28, "ωB97M-V": 7.18}], "agreement": {"margin": 0.03, "all methods but RPBE": {"on_each_member's_sign": {"agree": 3, "disagree": 0}, "on_each_pair's_order": {"agree": 3, "disagree": 0}}, "all methods": {"on_each_member's_sign": {"agree": 3, "disagree": 0}, "on_each_pair's_order": {"agree": 0, "disagree": 3}}, "HSE06-D3(BJ) against r²SCAN+rVV10": {"on_each_member's_sign": {"agree": 3, "disagree": 0}, "on_each_pair's_order": {"agree": 3, "disagree": 0}, "mean_difference": 0.0133, "mean_absolute_difference_as_percent_of_the_mean_size": 0.6, "mean_absolute_difference_in_changes_between_members_as_percent_of_their_mean_size": 8.0}, "rev-vdW-DF2 against r²SCAN+rVV10": {"on_each_member's_sign": {"agree": 3, "disagree": 0}, "on_each_pair's_order": {"agree": 3, "disagree": 0}, "mean_difference": -0.677, "mean_absolute_difference_as_percent_of_the_mean_size": 10.9, "mean_absolute_difference_in_changes_between_members_as_percent_of_their_mean_size": 22.5}, "ωB97M-V against r²SCAN+rVV10": {"on_each_member's_sign": {"agree": 3, "disagree": 0}, "on_each_pair's_order": {"agree": 3, "disagree": 0}, "mean_difference": 0.0933, "mean_absolute_difference_as_percent_of_the_mean_size": 1.9, "mean_absolute_difference_in_changes_between_members_as_percent_of_their_mean_size": 18.1}, "RPBE against r²SCAN+rVV10": {"on_each_member's_sign": {"agree": 3, "disagree": 0}, "on_each_pair's_order": {"agree": 0, "disagree": 3}, "mean_difference": -3.41, "mean_absolute_difference_as_percent_of_the_mean_size": 54.8, "mean_absolute_difference_in_changes_between_members_as_percent_of_their_mean_size": 181.2}}}, {"quantity": "the energy of the whole removal from this site, in eV", "methods_and_checks": ["A model of a step in thermal atomic layer etching. Materials and reagents are varied systematically, so this pair needn't be a known or workable etch. Each value is the energy of its equation's right side less the left, so a large positive one is a very unfavourable step. What isn't in square brackets is a gas. Each gas is the one written molecule, though some would condense or form dimers, as those of Al and Ga do strongly. Plane-wave PAW DFT, with no zero-point terms. Learned potentials proposed the structures, r²SCAN+rVV10 converged them, and any other method is a single point on those. RPBE has no dispersion term, so can put a state that dispersion binds, as it does a large adsorbed molecule, far too high. This sort missed our check against the temperatures at which chlorosilanes and TiCl₄ begin to etch fluoride powders, which tests only an order. Over 17 cases, the energy of an atom's whole removal from one flat face in r²SCAN+rVV10 put 28 of 38 like pairs (74%) in the measured order, where the mark was 75% and chance gives 50%. Those cases rest on seven slabs, and no other ligand or sort of surface was tested. With two or more ligands on the atom, one search alone can miss a far lower form. "], "members": [{"member": "1", "note": "[surface] + Hdmae → [vacancy] + AlF₂(dmae) + HF. It starts from a rebuilt surface, 0.97 eV below the prepared one in r²SCAN+rVV10, in which the Al atom has moved 5.5 Å and has 3 F and 3 O as neighbours. Its own record lists a doubt.", "r²SCAN+rVV10": 3.55, "HSE06-D3(BJ)": 3.41, "rev-vdW-DF2": 3.11, "RPBE": 2.35, "ωB97M-V": 3.41}, {"member": "2", "note": "[surface] + 2 Hdmae → [vacancy] + AlF(dmae)₂ + 2 HF. It starts from a rebuilt surface, 0.97 eV below the prepared one in r²SCAN+rVV10, in which the Al atom has moved 5.5 Å and has 3 F and 3 O as neighbours. Its own record lists a doubt.", "r²SCAN+rVV10": 3.37, "HSE06-D3(BJ)": 3.3, "rev-vdW-DF2": 3.02, "RPBE": 2.7, "ωB97M-V": 3.21}, {"member": "3", "note": "[surface] + 3 Hdmae → [vacancy] + Al(dmae)₃ + 3 HF. It starts from a rebuilt surface, 0.97 eV below the prepared one in r²SCAN+rVV10, in which the Al atom has moved 5.5 Å and has 3 F and 3 O as neighbours. Its own record lists a doubt.", "r²SCAN+rVV10": 4.22, "HSE06-D3(BJ)": 4.09, "rev-vdW-DF2": 3.8, "RPBE": 3.81, "ωB97M-V": 4.0}], "agreement": {"margin": 0.03, "all methods but RPBE": {"on_each_member's_sign": {"agree": 3, "disagree": 0}, "on_each_pair's_order": {"agree": 3, "disagree": 0}}, "all methods": {"on_each_member's_sign": {"agree": 3, "disagree": 0}, "on_each_pair's_order": {"agree": 2, "disagree": 1}}, "HSE06-D3(BJ) against r²SCAN+rVV10": {"on_each_member's_sign": {"agree": 3, "disagree": 0}, "on_each_pair's_order": {"agree": 3, "disagree": 0}, "mean_difference": -0.113, "mean_absolute_difference_as_percent_of_the_mean_size": 3.1, "mean_absolute_difference_in_changes_between_members_as_percent_of_their_mean_size": 8.2}, "rev-vdW-DF2 against r²SCAN+rVV10": {"on_each_member's_sign": {"agree": 3, "disagree": 0}, "on_each_pair's_order": {"agree": 3, "disagree": 0}, "mean_difference": -0.403, "mean_absolute_difference_as_percent_of_the_mean_size": 10.9, "mean_absolute_difference_in_changes_between_members_as_percent_of_their_mean_size": 10.6}, "ωB97M-V against r²SCAN+rVV10": {"on_each_member's_sign": {"agree": 3, "disagree": 0}, "on_each_pair's_order": {"agree": 3, "disagree": 0}, "mean_difference": -0.173, "mean_absolute_difference_as_percent_of_the_mean_size": 4.7, "mean_absolute_difference_in_changes_between_members_as_percent_of_their_mean_size": 9.4}, "RPBE against r²SCAN+rVV10": {"on_each_member's_sign": {"agree": 3, "disagree": 0}, "on_each_pair's_order": {"agree": 2, "disagree": 1}, "mean_difference": -0.76, "mean_absolute_difference_as_percent_of_the_mean_size": 20.5, "mean_absolute_difference_in_changes_between_members_as_percent_of_their_mean_size": 92.9}}}]}